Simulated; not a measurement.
{"formula": "La2Pt4Ga5", "space_group": "Fmmm", "property": "Bader charges", "method": {"name": "r²SCAN, with Bader's analysis of the density", "program": "our DFT code", "known_error": "In our tests on over 100 crystals, our DFT code's and VASP's mean charges of an element differed by 0.01 e in the median, and by about 0.3 e at most, in perchlorates, where our DFT code's match a calculation with all the electrons."}, "notes": ["Sites are numbered by element in the order of the structure's list, and are given only where an element's atoms differ by 0.05 e or more.", "A Bader charge is not an oxidation state: in a salt it's usually smaller, and in an alloy it also counts how the atoms share the space.", "Our own script averages the atoms' charges, and gives any maximum of the density on a bond between two like atoms of a non-metal or metalloid to those atoms.", "Electrons between the atoms, as in an electride, count as an atom's unless the density has a maximum there.", "The values leave out spin–orbit coupling."], "structure": {"cell": {"a": 5.573, "b": 9.642, "c": 15.871}, "sites": [["La", "8i", 0, 0, 0.3628], ["Pt", "16m", 0, 0.1534, 0.1321], ["Ga", "4a", 0, 0, 0], ["Ga", "8e", 0.25, 0.25, 0], ["Ga", "8f", 0.25, 0.25, 0.25]], "relaxed_in": "r²SCAN", "starting_structure": "a calculated one from the Alexandria database"}, "values": {"mean_charges_e": {"La": 1.63, "Pt": -1.19, "Ga": 0.3}, "charges_of_unlike_sites_e": {"Ga1": 0.27, "Ga2": 0.18, "Ga3": 0.42}, "mean_basin_volumes_Å3": {"La": 21.7, "Pt": 23.2, "Ga": 15.4}}, "ground_state": {"method": "r²SCAN", "program": "our DFT code", "energy_above_hull_meV_per_atom": 83, "magnetic_order": "none"}, "run_times": {"this_property": ["Our DFT code, r²SCAN single point with Bader charges (11 atoms, 448 k-points): 58 s on 4 vCPUs (AMD EPYC)."]}}